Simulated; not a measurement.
{"formula": "InP", "space_group": "F-43m", "property": "the phonon spectrum, its stability, and the vibrational entropy and zero-point energy", "method": {"name": "harmonic phonons, starting from the crystal as relaxed in r²SCAN+rVV10", "program": "dft", "settings": {"functional": "PBEsol"}, "run_in": "PBEsol", "as_run": ["The crystal was first relaxed again in that method, from 25.49 to 25.38 Å³ per atom.", "The LO–TO splitting is from Born charges and ε∞ found by perturbation theory with PBEsol."], "by_quantity": ["standard entropy: PBEsol, harmonic, at 298 K, on the crystal relaxed again in that", "heat capacity: PBEsol, harmonic, at constant volume, at 298 K, on the crystal relaxed again in that", "highest phonon at Γ without LO–TO splitting: PBEsol, harmonic, on the crystal relaxed again in that"], "in_general": "Force constants come from frozen waves, after relaxing the crystal again if the functional is another, and the LO–TO splitting from Born charges. Anharmonicity is left out, so a structure that heat keeps stable can have imaginary modes. Soft modes depend strongly on the cell, and therefore on the functional. Nine in ten simple crystals' entropies lie within 6% of measured ones (76 tests; CRC Handbook; Robie and Hemingway, 1995). The DFT code gives the forces and Born charges. Our own scripts find the force constants and frequencies at the calculated wavevectors. phonopy interpolates between them, and the scripts sum over its modes."}, "notes": ["Harmonic phonons with PBEsol, by frozen waves at 11 distinct wavevectors, interpolated by phonopy from a superlattice that is at least 20 Å across. The crystal was first relaxed again in that method, from 25.49 to 25.38 Å³ per atom. The LO–TO splitting is from Born charges and ε∞ found by perturbation theory with PBEsol.", "Dispersion: every mode's frequency in cm⁻¹ along three lines from Γ, in the reciprocal axes of the conventional cell, up to the wave that doubles the primitive cell. A point with * is interpolated. At ζ = 0 the modes have the field of a long wave along that line."], "structure": {"cell": {"a": 5.886}, "sites": [["In", "4a", 0, 0, 0], ["P", "4c", 0.25, 0.25, 0.25]], "relaxed_in": "r²SCAN+rVV10", "starting_structure": "a measured one from the Crystallography Open Database"}, "values": {"has_no_imaginary_phonon_by_PBEsol": true, "lowest_optical_phonon_at_Γ_(negative_if_imaginary)_by_PBEsol_in_cm⁻¹": 296, "highest_phonon_at_Γ_without_the_LO_shift_by_PBEsol_in_cm⁻¹": 296, "lowest_phonon_among_the_waves_that_double_the_cell_(negative_if_imaginary)_by_PBEsol_in_cm⁻¹": 52, "most_imaginary_phonon_(negative_or_0_if_there_is_none)_by_PBEsol_in_cm⁻¹": 0, "top_of_the_phonon_spectrum_by_PBEsol_in_cm⁻¹": 337, "mean_phonon_frequency_by_PBEsol_in_cm⁻¹": 202, "ratio_of_the_lowest_phonon_gap's_upper_edge_to_its_lower_(1_if_there_is_no_gap)_by_PBEsol": 1.68, "zero-point_energy_by_PBEsol_in_meV_per_atom": 37.7, "vibrational_entropy_at_298_K_by_PBEsol_in_J/(K·mol_of_atoms)": 32.3, "harmonic_heat_capacity_at_298_K_by_PBEsol_in_J/(K·mol_of_atoms)": 22.6}, "notes_on_the_results": {"notes": ["Structure in PBEsol: {\"group\": \"F-43m\", \"cell\": {\"a\": 5.878}, \"sites\": [[\"In\", \"4a\", 0, 0, 0], [\"P\", \"4c\", 0.25, 0.25, 0.25]]} Neighbours: In has 4 P at 2.55 Å [InP₄ tetrahedron]. P has 4 In at 2.55 Å.", "Stability: no mode is imaginary at the wavevectors that were calculated, and the interpolation finds none between them, though it can miss a weak instability to a uniform strain.", "At Γ the optical modes are at 296 (×3) cm⁻¹. That is without the field of a longitudinal wave, with which the highest is 331 cm⁻¹. The whole spectrum's top is 337 cm⁻¹.", "On the zone's boundary, where a wave doubles the cell, the lowest mode at each point is 52 cm⁻¹ at L and 64 cm⁻¹ at X. The softest has 83% of its kinetic energy on In and 17% on P, and moves the atoms mostly across the wavevector. In moves furthest.", "Branches, with each element's share of their kinetic energy: 3 from 0 to 175 cm⁻¹ (88% In, 12% P); 3 from 294 to 337 cm⁻¹ (88% P, 12% In). The gap between them is 119 cm⁻¹ wide, and the frequency of its upper edge is 1.68 times that of its lower edge.", "The mean frequency is 202 cm⁻¹. By element it is 119 for In and 286 for P. At 298 K the root-mean-square displacement along one axis is 0.104 Å for In and 0.097 Å for P.", "The zero-point energy is 37.7 meV per atom, and the vibrational free energy, with it, is −15 meV per atom at 298 K, −144 at 600 K and −375 at 1000 K. At 298 K the entropy is 32.3 and the heat capacity at constant volume 22.6 J/(K·mol of atoms), which is 91% of 3R. These leave out anharmonicity and thermal expansion.", "Along (ζ, 0, 0), ζ = 0: 0 (×3), 296 (×2), 331; ζ = 1/4*: 38 (×2), 61, 300 (×2), 329; ζ = 1/2: 58 (×2), 118, 305 (×2), 328; ζ = 3/4*: 63 (×2), 158, 312 (×2), 321; ζ = 1: 64 (×2), 175, 313 (×2), 318.", "Along (ζ, ζ, 0), ζ = 0: as above; ζ = 1/4: 38, 53, 88, 298, 301, 331; ζ = 1/2: 60, 84, 137, 302, 303, 334; ζ = 3/4: 66, 88, 160, 300, 310, 335; ζ = 1: 64 (×2), 175, 313 (×2), 318.", "Along (ζ, ζ, ζ), ζ = 0: as above; ζ = 1/8*: 28 (×2), 60, 298 (×2), 331; ζ = 1/4*: 44 (×2), 111, 302 (×2), 329; ζ = 3/8*: 50 (×2), 148, 304 (×2), 325; ζ = 1/2: 52 (×2), 162, 303 (×2), 324."]}, "run_times": {"this_calculation": ["PBEsol single point, 12 runs: from 1 s (2 atoms, 6×6×6 k-mesh) to 29 s (8 atoms, 256 k-points) on 4 vCPUs (Intel Xeon), summing to 2.7 min.", "PBEsol single point, 14 runs (16 atoms, 128 k-points): 12 to 22 s each on 16 vCPUs (Intel Xeon), summing to 3.3 min.", "PBEsol relaxation (2 atoms, 7×7×7 k-mesh, 4 steps): 3 s on 4 vCPUs (Intel Xeon).", "PBEsol single point with band energies, 2 runs (2 atoms, 432 k-points): 1 s (bands at 2 k-points) and 3 s (bands at 96 k-points) on 4 vCPUs (Intel Xeon).", "PBEsol DFPT permittivity and Born charges with their ground state (2 atoms, 9×9×9 k-mesh, 12×12×12 non-uniform k-mesh for the field's response in a reduced basis): 12 s on 4 vCPUs (Intel Xeon).", "phonopy, phonon spectrum and thermal properties from given force constants (2 atoms): 2 s on 4 vCPUs (AMD EPYC).", "phonopy, phonon dispersion from given force constants (2 atoms): 2 s on 4 vCPUs (AMD EPYC).", "Together these used 65 vCPU-minutes."]}}